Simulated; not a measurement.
{"formula": "Y3RhIr2", "space_group": "P4/mmm", "property": "Bader charges", "method": {"name": "r²SCAN, with Bader's analysis of the density", "program": "our DFT code", "known_error": "In our tests on over 100 crystals, our DFT code's and VASP's mean charges of an element differed by 0.01 e in the median, and by about 0.3 e at most, in perchlorates, where our DFT code's match a calculation with all the electrons."}, "notes": ["A Bader charge is not an oxidation state: in a salt it's usually smaller, and in an alloy it also counts how the atoms share the space.", "Our own script averages the atoms' charges, and gives any maximum of the density on a bond between two like atoms of a non-metal or metalloid to those atoms.", "Electrons between the atoms, as in an electride, count as an atom's unless the density has a maximum there.", "The values leave out spin–orbit coupling."], "caution": "The crystal's structure or ground state is in some doubt; see the notes after the results.", "structure": {"cell": {"a": 3.423, "c": 10.211}, "sites": [["Y", "1a", 0, 0, 0], ["Y", "2g", 0, 0, 0.3326], ["Rh", "1d", 0.5, 0.5, 0.5], ["Ir", "2h", 0.5, 0.5, 0.1683]], "relaxed_in": "r²SCAN", "starting_structure": "a calculated one from the Alexandria database"}, "values": {"mean_charges_e": {"Y": 1.67, "Rh": -1.5, "Ir": -1.75}, "mean_basin_volumes_Å3": {"Y": 13.9, "Rh": 24.8, "Ir": 26.6}}, "ground_state": {"method": "r²SCAN", "program": "our DFT code", "energy_above_hull_meV_per_atom": 11, "magnetic_order": "ferromagnetic", "kind_of_order_is_decided_in_this_method": false}, "notes_on_the_results": {"notes": ["The remaining notes are on the crystal's structure and ground state.", "The magnetic order is undecided, since the lowest states are too close to rank with confidence. DFT often gives a metal weak moments that the real one lacks, so this one's may not be real."]}, "run_times": {"this_property": ["Our DFT code, r²SCAN single point with Bader charges (6 atoms, 800 k-points, spin-polarised): 54 s on 4 vCPUs (AMD EPYC)."]}}